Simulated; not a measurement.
{"formula": "V2Al5Ge5", "space_group": "Cmcm", "property": "surface energy and work function", "of": {"face": "(0 2 1)", "terminations": ["Al, with Ge at 0.11 Å, Al at 0.24 Å and Ge at 0.39 Å beneath it as cut", "Ge, with Al at 0.13 Å and Al at 0.60 Å beneath it as cut"]}, "method": {"name": "r²SCAN on a slab", "program": "dft", "known_error": "In our r²SCAN tests, work functions were 0.2 eV too low on average and up to 0.7 (37 faces of 16 crystals), and five elements' mean surface energies within 21% of measurement; compounds' are untested."}, "notes": ["The surface stress is rough: in our test on one face of a metal, it went from 0.8 to 1.9 N/m with the mesh and the thickness.", "The slab's two sides differ, so its energy and stress are their means, and any pair of numbers is in the order of the terminations.", "The slab is bare and stoichiometric. A learned potential (PET-OMat) chose its cut and starting positions, from which r²SCAN relaxed it, with its middle held. A reconstruction may have been missed, and no other thickness was tried."], "values": {"mean_surface_energy_J_per_m2": 1.01, "work_function_eV": [4.46, 4.45], "mean_tensile_surface_stress_averaged_over_directions_N_per_m": 2.0, "outer_atoms_move_out_from_slab_middle_A": [{"Al": -0.17}, {"Ge": 0.16}]}, "structure": {"cell": {"a": 5.374, "b": 12.844, "c": 11.378}, "sites": [["V", "8g", 0.2457, 0.1087, 0.25], ["Al", "4c", 0, 0.2884, 0.25], ["Al", "8f", 0, 0.0431, 0.6279], ["Al", "8f", 0, 0.3343, 0.5475], ["Ge", "4c", 0, 0.7782, 0.25], ["Ge", "8f", 0, 0.1566, 0.0569], ["Ge", "8f", 0, 0.4661, 0.1335]], "relaxed_in": "r²SCAN", "starting_structure": "a measured one from the Crystallography Open Database", "slab": {"atoms": 48, "thickness_A": 11.2, "surface_cell": {"a": 5.37, "b": 13.34, "gamma": 78.4}}}, "ground_state": {"method": "r²SCAN", "program": "dft", "energy_above_hull_meV_per_atom": 60, "magnetic_order": "none"}, "notes_on_the_results": {"notes": ["The cut breaks 17.1 Al–Ge (2.56 to 2.74 Å), 2.8 V–Al (2.73 Å), 2.8 V–Ge (2.64 Å), 1.4 Al–Al (2.78 Å) and 1.4 Ge–Ge (2.65 Å) bonds per nm², for the two new faces together.", "Another cut of this face gives 1.06 J/m², as the mean of its two sides."]}, "run_times": {"this_property": ["The learned potential PET-OMat, first guess at the structure, which DFT may not use (24 atoms): 9 s on 4 vCPUs (Intel Xeon).", "The learned potential PET-OMat, screening and relaxations of candidate slabs, 4 runs: from 60 s (at most 112 atoms, 1 face) to 7.6 min (at most 112 atoms, 13 faces) on 16 vCPUs (AMD EPYC), summing to 13 min.", "r²SCAN relaxation in a fixed cell (24 atoms, 49 k-points, cell with vacuum, 7 steps): 28 s on 16 vCPUs (AMD EPYC).", "r²SCAN single point, 9 runs: from 14 s (24 atoms, 121 k-points, cell with vacuum) to 3.0 min (48 atoms, 360 k-points) on 16 vCPUs, summing to 11 min.", "r²SCAN relaxation in a fixed cell, 4 runs (cell with vacuum): from 18 s (24 atoms, 49 k-points, 9 steps) to 2.7 min (96 atoms, 12 k-points, 8 steps) on 16 vCPUs (AMD EPYC), summing to 5.0 min.", "Together these used 7.9 vCPU-hours.", "These runs were for 5 cuts of its faces together."]}}